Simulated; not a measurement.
{"formula": "CaAu2GeS4", "space_group": "I222", "property": "electronic permittivity and Born charges", "method": {"name": "HSE06 perturbation theory, with the ions held, on the structure from r²SCAN+rVV10", "program": "dft", "known_error": "In our tests of HSE06 on 19 crystals without moments, the electronic permittivity was typically 2% from the measured one, and at worst 35% too low."}, "notes": ["The indices and the reflectance, at normal incidence, hold well below the gap and above the vibrations, and the polarisability is by Clausius and Mossotti's relation. A single permittivity is a mean over directions, and the single index and the reflectance follow from the mean electronic permittivity. The principal indices are listed lowest first, and the birefringence is their spread.", "Tensors have x along a and y in the plane of a and b, and a Born tensor is that of the atom at its site's listed position, with a row for each direction of the field.", "The structure's stability wasn't tested in HSE06.", "The values leave out spin–orbit coupling.", "The remaining notes are on the crystal's structure and ground state.", "The gap in r²SCAN+rVV10 is typically 20 to 30% too narrow, by our tests."], "caution": "Some of these results are doubtful; see the notes after them.", "values": {"electronic_permittivity": 5.82, "refractive_index": 2.41, "principal_refractive_indices": [2.325, 2.351, 2.554], "birefringence": 0.229, "reflectance_below_the_gap": 0.171, "electronic_polarisability_Å3_per_formula_unit": 27.1, "electronic_permittivity_tensor": [[6.52, 0, 0], [0, 5.41, 0], [0, 0, 5.53]], "born_charges_e": [{"site": "Ca", "mean": 2.55, "tensor": [[2.2, 0, 0], [0, 3.28, 0], [0, 0, 2.17]]}, {"site": "Au", "mean": 0.38, "tensor": [[0.5, 0, -0.11], [0, 0.06, 0], [-0.22, 0, 0.57]]}, {"site": "Ge", "mean": 2.7, "tensor": [[3.47, 0, 0], [0, 2.77, 0], [0, 0, 1.84]]}, {"site": "S", "mean": -1.5, "tensor": [[-1.67, 0.32, -0.44], [-0.07, -1.54, 0.11], [-0.18, 0.21, -1.29]]}]}, "structure": {"cell": {"a": 6.297, "b": 6.92, "c": 8.454}, "sites": [["Ca", "2a", 0, 0, 0], ["Au", "4h", 0.5, 0.2836, 0], ["Ge", "2d", 0, 0.5, 0], ["S", "8k", 0.1973, 0.3074, 0.1552]], "relaxed_in": "r²SCAN+rVV10", "starting_structure": "a calculated one from the Alexandria database"}, "ground_state": {"method": "r²SCAN+rVV10", "program": "dft", "energy_above_hull_meV_per_atom": 59, "magnetic_order": "none"}, "notes_on_the_results": {"notes": ["Light that passes straight through the layers has indices of 2.325 and 2.554, which differ by 0.229.", "Where the gap without exact exchange is narrow or closed, as it is here, HSE06's electronic permittivity can be far off.", "The remaining notes are on the crystal's structure and ground state.", "In a separate calculation of its elastic constants at 0 K, a strain lowered the structure's energy, so it came out mechanically unstable. These values are for it undistorted."]}, "run_times": {"this_property": ["HSE06 single point (8 atoms, 3×3×3 k-mesh): 15 s on 16 vCPUs (Intel Xeon).", "HSE06 DFPT permittivity and Born charges with their ground state (8 atoms, 3×3×3 k-mesh, further k-points of its own for the field's response): 2.2 min on 16 vCPUs (Intel Xeon).", "Together these used 39 vCPU-minutes."]}}